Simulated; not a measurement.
{"formula": "C18H14CuN8", "space_group": "P-1", "property": "band gap and magnetic moments under pressure", "method": {"name": "r²SCAN+rVV10, from cells of slightly less and more volume with the shape and atoms relaxed, at 0 K", "program": "dft", "known_error": "In our tests of r²SCAN on nine mostly stiff crystals without moments, the gap's dE/d ln V was on average 1.0 eV from the measured one and its dE/dP 7 meV per GPa, though a soft crystal's error per GPa can be many times that, and those tests say nothing of a magnet's slopes."}, "notes": ["Its molecules, chains or layers are only weakly bound to one another, so the modulus, and any slope per GPa, is rough.", "The remaining notes are on the crystal's structure and ground state.", "Without a U, the gap in r²SCAN+rVV10 of a compound with moments on an open d shell can be several times too narrow.", "r²SCAN+rVV10 can choose the wrong magnetic order, or give one to a crystal that really has none."], "caution": "Some of these results are doubtful; see the notes after them.", "values": {"gap_slope_with_pressure_meV_per_GPa": -96.3, "gap_slope_with_log_volume_eV": 0.8, "least_direct_gap_slope_with_log_volume_eV": 0.67, "log_moment_slope_with_log_volume": null, "hydrostatic_bulk_modulus_GPa": 8.3}, "structure": {"cell": {"a": 6.805, "b": 7.316, "c": 9.614, "alpha": 106.85, "beta": 105.08, "gamma": 95.49}, "sites": [["Cu", "1a", 0, 0, 0], ["C", "2i", 0.1962, 0.6362, 0.8927], ["C", "2i", 0.2005, 0.1882, 0.3321], ["C", "2i", 0.2349, 0.3255, 0.8718], ["C", "2i", 0.2729, 0.726, 0.3841], ["C", "2i", 0.2785, 0.6219, 0.2465], ["C", "2i", 0.3543, 0.2497, 0.4703], ["C", "2i", 0.4268, 0.074, 0.2021], ["C", "2i", 0.411, 0.8693, 0.6642], ["C", "2i", 0.4437, 0.7793, 0.5249], ["N", "2i", 0.1303, 0.7779, 0.9298], ["N", "2i", 0.206, 0.1734, 0.8873], ["N", "2i", 0.2343, 0.1007, 0.1992], ["N", "2i", 0.277, 0.4873, 0.8454], ["H", "2i", 0.0433, 0.2084, 0.3247], ["H", "2i", 0.1318, 0.7786, 0.3957], ["H", "2i", 0.1455, 0.5932, 0.1476], ["H", "2i", 0.3159, 0.3185, 0.5734], ["H", "2i", 0.2607, 0.9011, 0.6703], ["H", "2i", 0.45, 0.0019, 0.0941], ["H", "2i", 0.4128, 0.5624, 0.227]], "relaxed_in": "r²SCAN+rVV10", "starting_structure": "a measured one from the Crystallography Open Database"}, "ground_state": {"method": "r²SCAN+rVV10", "program": "dft", "energy_above_hull_meV_per_atom": 297, "band_gap_eV": 1.91, "magnetic_order": "ferromagnetic", "kind_of_order_is_decided_in_this_method": false}, "notes_on_the_results": {"notes": ["With 2% less and more volume (steps of 0.02 in ln V), and the shape and atoms relaxed, in the same magnetic order, the pressure changes by +0.18 and −0.15 GPa, which is a bulk modulus of 8.3 GPa. Each 1% of volume changes a by 0.66%, b by 0.02% and c by 0.79%, and the angles too.", "The r²SCAN+rVV10 gap changes by −19 meV when squeezed and by +14 meV when stretched, so dE/d ln V is 0.80 eV and dE/dP is −96.3 meV per GPa.", "The least direct gap changes by −15 meV when squeezed and by +11 meV when stretched, so its dE/d ln V is 0.67 eV and its dE/dP is −80.4 meV per GPa.", "The moments are too weak for a slope, at 0.030 μB per atom. From the squeezed cell to the stretched one, the integral of the spin density's size is 0.030, 0.030 and 0.030 μB per atom.", "A slope of under 1 eV in the volume is within the method's error, so even its sign is unsure.", "The remaining notes are on the crystal's structure and ground state.", "Its volume ends 8% smaller and its cell's a ends 6% shorter than in the measured structure from which it began. The calculation leaves out thermal and zero-point expansion.", "The magnetic order is undecided, since the lowest states are too close to rank with confidence."]}, "run_times": {"this_property": ["r²SCAN+rVV10 relaxation in a fixed cell, 11 runs (41 atoms, 112 k-points, spin-polarised): from 58 s (1 step) to 3.0 min (11 steps) on 16 vCPUs (AMD EPYC), summing to 25 min.", "r²SCAN+rVV10 single point with band energies, 3 runs (41 atoms, 112 k-points, spin-polarised): from 40 s (bands at 54 k-points) to 59 s (bands at 55 k-points) on 16 vCPUs (AMD EPYC), summing to 2.3 min.", "Together these used 7.2 vCPU-hours."]}}